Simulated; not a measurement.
{"formula": "CaMg", "space_group": "Pm-3m", "property": "orbital make-up of the electronic states", "method": {"name": "r²SCAN, with Löwdin's projections of the states", "program": "our DFT code", "known_error": "In our tests on 61 crystals, our DFT code and VASP agreed within 0.05 eV on a centre and 1 point on a share nine times in ten, but another choice of orbitals often changes a share by 10 to 60% of itself, and typically moves a centre by 0.1 eV, or by 0.3 for an early metal's d and 0.7 for a metal's p."}, "notes": ["Our DFT code projects the states on free atoms' orbitals, made orthogonal by Löwdin's method, and our own script averages over energy, so counts and shares are approximate.", "Densities of states are of both spins, and are converged to about 5%, except beside narrow peaks and in dips. Those at the Fermi level are averaged over about 0.1 eV, so beside a steep edge they take in its tail.", "The empty d shell of Ca is projected on for the shares, and not for the counts.", "The d shell of Ca is wide enough to take in part of the neighbours' states, so its weight at the Fermi level can be too high."], "caution": "Some of these results are doubtful; see the notes after them.", "structure": {"cell": {"a": 3.972}, "sites": [["Ca", "1a", 0, 0, 0], ["Mg", "1b", 0.5, 0.5, 0.5]], "relaxed_in": "r²SCAN", "starting_structure": "a calculated one from the Materials Project"}, "values": {"states_at_the_fermi_level_per_eV_per_atom": 0.78, "mean_states_per_eV_per_atom_in_ranges_from_the_fermi_level": {"−1.5 to 0 eV": 0.61, "−0.3 to 0 eV": 0.89, "0 to 0.3 eV": 0.72, "0 to 1.5 eV": 0.64}, "shares_at_the_fermi_level_percent": {"Ca 3d": 53, "the rest": 47}, "states_at_the_fermi_level_per_eV_per_atom_of_its_element": {"Ca 3d": 0.84}}, "ground_state": {"method": "r²SCAN", "program": "our DFT code", "energy_above_hull_meV_per_atom": 18, "magnetic_order": "none"}, "notes_on_the_results": {"notes": ["This analysis names no shell of its elements.", "Within 1.5 eV of the Fermi level the density of states, per eV and atom and averaged over about 0.1 eV, is highest (0.94) at −0.25 eV. Within 1.5 eV of the Fermi level it is lowest (0.37) at the lower end of that range.", "The rest of the states lies in shells that aren't named, such as most elements' outer s, or in no orbital, as between the atoms. At the Fermi level it is so large that the named shells are a poor description. Most metals' empty p shells aren't projected on, so their neighbours' counts and shares take in part of that weight.", "The remaining notes are on the crystal's structure and ground state.", "The crystal's relaxation began in space group Pmma with 4 atoms in the primitive cell, and ended within 0.03 Å of the higher symmetry of space group Pm-3m."]}, "run_times": {"this_property": ["Our DFT code, r²SCAN single point with density of states (2 atoms, 9×9×9 k-mesh, 17×17×17 k-mesh for the density of states): 5 s on 4 vCPUs (AMD EPYC)."]}}